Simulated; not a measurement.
{"formula": "Si2CN4", "space_group": "Aea2", "property": "a dopant's or impurity's charge states, levels and formation energy", "of": {"defect": "Nb on Si's site"}, "series": ["Guests on Si's site in Si2CN4 (Aea2)", "Nb on Si's site in different crystals"], "results": {"r²SCAN": {"method": {"name": "r²SCAN supercell at one k-point, searched from several starting structures in PBEsol, corrected for its size, and set against HSE06's band edges, with the energies of the states that are stable or nearly so from a larger supercell of 168 atoms", "program": "VASP 6.6.1 for the supercells and the alignment of the band edges, and our DFT code for the host's permittivities, gap in HSE06 and competing phases, with our own scripts for the search, the relaxations and the size correction", "known_error": "As it's run here, against 33 measured levels of 4d and 5d metals on a site (21 in Si or Ge), this method was 0.18 eV off on average, or 14% of the gap (35% at worst), and mostly too high, where guessing mid-gap is 26% off. Any that it didn't find in the gap (5) count as at its edge. That passed our mark. As it's run here, 16 levels of single donors were 0.12 eV from measured ones on average, or 39% of their mean depth. It gave no value for 4 more, which may be the harder ones. The tests of the method as it's run here weren't blind: the calculation, and our rules for which values count, were refined after results on those cases had been seen, though nothing was fitted to them. With earlier builds and no larger supercell, a blind test missed our pass mark on 20 donors, whose depths were 0.15 eV from measured ones on average (75% of the mean depth). Formation energies were checked only for 8 interstitial 3d metals in Si, and were 0.43 eV (16%) from measured ones on average, and mostly too low.", "formation_energies": "They are VASP's, all raised by 0.01 eV, which is our DFT code's difference from it on single points at a charge of 0, each with its own elements. That is because VASP's PAW files here are lighter."}, "values": {"host_band_gap_in_HSE06_eV": 5.77, "stable_charges": [1, 0, -1, -2], "transition_levels": [{"charges": "+1/0", "above_valence_band_eV": 2.78, "below_conduction_band_eV": 3.0}, {"charges": "0/-1", "above_valence_band_eV": 4.12, "below_conduction_band_eV": 1.65}, {"charges": "-1/-2", "above_valence_band_eV": 4.94, "below_conduction_band_eV": 0.83}], "formation_energy_with_fermi_level_at_valence_band_top_eV": {"+1": -0.56, "0": 2.22, "-1": 6.34, "-2": 11.28, "-3": 17.29}, "formation_energy_with_fermi_level_in_mid_gap_eV": 2.22, "growth_for_these_energies": {"chemical_potentials_from_elements_at_0_K_eV": {"Nb": -2.85, "Si": -2.98}, "in_equilibrium_with": ["the phases into which the crystal would decompose, in its place", "solid Nb₃N₅ from the Materials Project", "solid Si₃N₄ from the Materials Project"]}, "unpaired_electrons": {"+1": 0, "0": 1, "-1": 2, "-2": 1}, "capture_of_a_carrier": {"charge_before": 1, "captures": "electron", "zero_phonon_line_eV": 3.0, "relaxation_energy_eV": 0.75, "mean_phonon_energy_meV": 112, "huang_rhys_factor": null, "classical_barrier_to_nonradiative_capture_eV": 1.69, "emission_peak_if_radiative_eV": 2.25, "emission_width_at_300_K_eV": 0.69}, "further_charges_may_be_stable": true}, "bader_charges": {"method": "Bader's partition of r²SCAN's density in our DFT code, on VASP's structures and spins, in units of e. They are usually much smaller than formal charges.", "by_the_cell's_charge": {"+1": {"guest": 2.53, "atom_that_it_replaces": 3.25, "nearest_neighbours": [{"element": "N", "count": 4, "mean_charge": -1.9, "in_the_perfect_crystal": -2.26}]}, "0": {"guest": 2.21, "atom_that_it_replaces": 3.25, "nearest_neighbours": [{"element": "N", "count": 4, "mean_charge": -1.98, "in_the_perfect_crystal": -2.26}]}, "−1": {"guest": 1.86, "atom_that_it_replaces": 3.25, "nearest_neighbours": [{"element": "N", "count": 4, "mean_charge": -2.05, "in_the_perfect_crystal": -2.26}]}, "−2": {"guest": 1.98, "atom_that_it_replaces": 3.25, "nearest_neighbours": [{"element": "C", "count": 1, "mean_charge": 0.85, "in_the_perfect_crystal": 1.94}, {"element": "N", "count": 4, "mean_charge": -2.02, "in_the_perfect_crystal": -2.26}]}}}, "second_code": {"method": "Our DFT code repeated the stable states in r²SCAN as single points on VASP's structures and spins, with its own PAW files and its own energies of the elements. It then searched each for a lower electronic state, with the spin free and the atoms held. The structures, the band edges, any change in a larger supercell and any hydrogen-like estimate are taken from the first calculation, so those aren't checked.", "levels_above_valence_band": {"(+1/0)": {"VASP_eV": 2.78, "dft_eV": 2.78, "difference_as_percent_of_the_gap": 0.0}, "(0/−1)": {"VASP_eV": 4.12, "dft_eV": 4.11, "difference_as_percent_of_the_gap": -0.2}, "(−1/−2)": {"VASP_eV": 4.94, "dft_eV": 4.98, "difference_as_percent_of_the_gap": 0.6}}, "formation_energy_from_the_elements_in_mid_gap": {"VASP_eV": 2.34, "dft_eV": 2.35, "difference_as_percent": 0.2}, "search_by_charge": {"+1": "It found no state more than 0.05 eV lower.", "0": "It found no state more than 0.05 eV lower.", "−1": "It found no state more than 0.05 eV lower.", "−2": "It found no state more than 0.05 eV lower."}}, "g0w0": {"method": "Our DFT code ran G₀W₀ from r²SCAN, without spin–orbit coupling, on the host's own cell, with a k-mesh of 3×3×3, and on the defect's closed shells, with the supercell's 84 sites and one k-point. A closed shell's quasiparticle gives the level with the atoms held, and our own code corrects that for the cell's size, taking its charge as a point. VASP's energy of the relaxation that follows is added where an electron leaves, and subtracted where one arrives. A level that takes several electrons at once is the mean of its steps. These levels weren't converged in the cell's size or checked against measurements, and a d or f level can depend strongly on the functional from which G₀W₀ starts.", "host's_gap_eV": 7.07, "levels": {"(+1/0)": {"r²SCAN's_level_as_percent_of_HSE06's_gap": 48, "G₀W₀'s_level_above_its_valence_band_eV": 3.23, "as_percent_of_its_gap": 46, "steps": [{"from_charge": 1, "to_charge": 0, "G₀W₀'s_level_with_the_atoms_held_eV": 3.99, "r²SCAN's_relaxation_energy_eV": 0.75, "change_in_a_larger_supercell_eV": -0.01}]}}}}, "HSE06": {"method": {"name": "HSE06 supercell at one k-point, with the atoms relaxed from where r²SCAN left them after a search in PBEsol, and corrected for its size, with r²SCAN's changes of energy in a larger supercell of 168 atoms", "program": "Our DFT code, after the semilocal runs in VASP 6.6.1, with our own scripts for the search, the relaxations and the size correction", "known_error": "As it's run here, against 33 measured levels of 4d and 5d metals on a site (21 in Si or Ge), this method was 0.12 eV off on average, or 10% of the gap (32% at worst), and mostly too high, where guessing mid-gap is 26% off. Any that it didn't find in the gap (6) count as at its edge. That passed our mark. As it's run here, 19 levels of single donors were 0.10 eV from measured ones on average, or 32% of their mean depth. It gave no value for 1 more, which may be the harder ones. The tests of the method as it's run here weren't blind: the calculation, and our rules for which values count, were refined after results on those cases had been seen, though nothing was fitted to them. With an earlier build of VASP, no larger supercell and the atoms held, a blind test missed our pass mark on 20 donors, whose depths were 0.13 eV from measured ones on average (59% of the mean depth)."}, "values": {"host_band_gap_eV": 5.78, "stable_charges": [1, 0, -1, -2], "transition_levels": [{"charges": "+1/0", "above_valence_band_eV": 2.65, "below_conduction_band_eV": 3.13}, {"charges": "0/-1", "above_valence_band_eV": 4.04, "below_conduction_band_eV": 1.74}, {"charges": "-1/-2", "above_valence_band_eV": 5.1, "below_conduction_band_eV": 0.69}], "capture_of_a_carrier": {"charge_before": 1, "captures": "electron", "zero_phonon_line_eV": 3.13, "relaxation_energy_eV": 0.75, "mean_phonon_energy_meV": 120, "huang_rhys_factor": null, "classical_barrier_to_nonradiative_capture_eV": 1.89, "emission_peak_if_radiative_eV": 2.38, "emission_width_at_300_K_eV": 0.71}, "further_charges_may_be_stable": true}}, "DD-RSH-CAM": {"method": {"name": "DD-RSH-CAM supercell at one k-point, with the atoms relaxed from where r²SCAN left them after a search in PBEsol, and corrected for its size, with r²SCAN's changes of energy in a larger supercell of 168 atoms", "program": "Our DFT code, after the semilocal runs in VASP 6.6.1, with our own scripts for the search, the relaxations and the size correction", "known_error": "As it's run here, against 31 measured levels of 4d and 5d metals on a site (21 in Si or Ge), this method was 0.17 eV off on average, or 13% of the gap (32% at worst), and mostly too high, where guessing mid-gap is 25% off. Any that it didn't find in the gap (6) count as at its edge. That passed our mark. It gave no value for 2 more. As it's run here, 20 levels of single donors were 0.15 eV from measured ones on average, or 50% of their mean depth, and mostly too deep. The tests of the method as it's run here weren't blind: the calculation, and our rules for which values count, were refined after results on those cases had been seen, though nothing was fitted to them. With an earlier build of VASP, no larger supercell and the atoms held, a blind test missed our pass mark on 17 donors, whose depths were 0.19 eV from measured ones on average (79% of the mean depth)."}, "values": {"host_band_gap_eV": 7.46, "stable_charges": [1, 0, -1, -2, -3], "further_charges_may_be_stable": true, "transition_levels": [{"charges": "+1/0", "above_valence_band_eV": 3.4, "below_conduction_band_eV": 4.06}, {"charges": "0/-1", "above_valence_band_eV": 4.83, "below_conduction_band_eV": 2.63}, {"charges": "-1/-2", "above_valence_band_eV": 6.59, "below_conduction_band_eV": 0.87}, {"charges": "-2/-3", "above_valence_band_eV": 6.67, "below_conduction_band_eV": 0.79}], "capture_of_a_carrier": {"charge_before": 1, "captures": "electron", "zero_phonon_line_eV": 4.06, "relaxation_energy_eV": 0.85, "mean_phonon_energy_meV": 128, "huang_rhys_factor": null, "classical_barrier_to_nonradiative_capture_eV": 3.05, "emission_peak_if_radiative_eV": 3.21, "emission_width_at_300_K_eV": 0.78}}}}, "agreement": "The functionals r²SCAN, HSE06 and DD-RSH-CAM agree that this defect can turn positive (a donor level) or negative (an acceptor level), but not on its charges: in r²SCAN and HSE06 it is stable at a charge of +1, 0, −1 and −2; in DD-RSH-CAM at +1, 0, −1, −2 and −3. A level counts here however deep it is, and needn't dope the crystal. Further charges may be stable in each. Of the levels that can be compared, (0/−1) differs most: r²SCAN, HSE06 and DD-RSH-CAM put it 71%, 70% and 65% of the way up their gaps, and differ by 6% of the gap. These results aren't independent: the hybrids start from r²SCAN's structures and spins, or from each other's, and try no other charge, and r²SCAN takes HSE06's band edges.", "formation_energy_from_the_elements_in_mid_gap": {"about": "The guest comes from its element at 0 K, and any atom that it replaces returns to its own, so no compound limits their chemical potentials. The Fermi level is in the middle of HSE06's gap, and each method has its own lowest charge there. The elements have r²SCAN's structures and magnetic orders in each method, but for weak moments and moves worth under 0.05 eV, and any change that r²SCAN found in a larger supercell is added in each. Unless it's noted otherwise, the r²SCAN and rev-vdW-DF2 values are VASP's, shifted by our DFT code's difference from it on single points in r²SCAN. The HSE06 value comes from the same code and supercells as its levels, with no dispersion forces. The rev-vdW-DF2 value comes from single points in VASP on r²SCAN's structures and spins, at each charge within 0.5 eV of the lowest in r²SCAN. HSE06's and rev-vdW-DF2's formation energies haven't been checked against measurements. HSE06's value rests on elemental Nb, and a hybrid is poorly suited to a metal with partly filled d bands.", "r²SCAN": {"program": "VASP, shifted towards our DFT code", "charge": 0, "energy_eV": 2.35}, "HSE06": {"program": "our DFT code", "charge": 0, "energy_eV": 2.3, "by_charge_with_fermi_level_at_valence_band_top_eV": {"+1": -0.35, "0": 2.3, "−1": 6.35, "−2": 11.44}}, "rev-vdW-DF2": {"program": "VASP, shifted towards our DFT code", "charge": 0, "energy_eV": 2.48}, "agreement": {"on_the_sign": "they agree", "spread_eV": 0.18, "spread_as_percent_of_the_mean_size": 8}}, "explaining_quantities": {"about": "These are for the first supercell, and the charges that came out stable, except those whose energy is only an estimate. Each functional relaxes from the last one's structure, and stops once it's predicted to gain under 8 meV more (16 in r²SCAN, after its first step), so distances may be a few hundredths of an Å off its own minimum, or still the last one's. One k-point can split bonds that should be equal, by as much as 6% for a soft centre in a narrow gap, and so a splitting of that size doesn't show a real distortion. A guest's move off its site may be false too. Orbitals are Kohn–Sham ones at the supercell's one k-point, which misses the band edges, and count from that functional's own valence-band top with no correction for the cell's charge, so they aren't transition levels. The nearest atoms needn't all be bonded.", "host_band_edges_on_r²SCAN's_structure_with_the_mean_potentials_aligned": {"r²SCAN": {"valence_band_top_eV": 0.0, "conduction_band_bottom_eV": 4.94}, "HSE06": {"valence_band_top_eV": -0.61, "conduction_band_bottom_eV": 5.17}}, "host_static_permittivity_in_r²SCAN_principal_values": [5.0, 5.1, 8.9], "r²SCAN": {"moments_and_shares": "within VASP's atomic spheres", "nearest_atoms_of_the_replaced_atom_Å": {"N": [1.69, 1.72, 1.73, 1.73]}, "by_charge": {"+1": {"nearest_atoms_Å": {"N": [1.9, 1.91, 1.93, 1.94]}, "guest_off_its_site_Å": 0.16, "largest_move_of_a_host_atom_Å": 0.46, "the_cell's_moment_μB": 0, "highest_filled_orbital": {"eV": -0.09, "percent_on_the_guest": 0}, "lowest_empty_orbital": {"eV": 2.61, "percent_on_the_guest": 74}}, "0": {"nearest_atoms_Å": {"N": [1.97, 1.98, 1.99, 1.99]}, "guest_off_its_site_Å": 0.28, "largest_move_of_a_host_atom_Å": 0.77, "the_cell's_moment_μB": 1, "moment_on_the_guest_μB": 0.72, "highest_filled_orbital": {"eV": 2.31, "percent_on_the_guest": 78}, "lowest_empty_orbital": {"eV": 3.44, "percent_on_the_guest": 78}}, "-1": {"nearest_atoms_Å": {"N": [2.05, 2.05, 2.06, 2.12]}, "guest_off_its_site_Å": 0.44, "largest_move_of_a_host_atom_Å": 1.15, "the_cell's_moment_μB": 2, "moment_on_the_guest_μB": 1.41, "highest_filled_orbital": {"eV": 3.19, "percent_on_the_guest": 80}, "lowest_empty_orbital": {"eV": 4.51, "percent_on_the_guest": 68}}, "-2": {"nearest_atoms_Å": {"N": [1.91, 2.06, 2.12, 2.31], "C": [2.15]}, "guest_off_its_site_Å": 0.79, "largest_move_of_a_host_atom_Å": 1.44, "the_cell's_moment_μB": 1, "moment_on_the_guest_μB": 0.69, "highest_filled_orbital": {"eV": 3.06, "percent_on_the_guest": 80}, "lowest_empty_orbital": {"eV": 4.59, "percent_on_the_guest": 72}}}}, "HSE06": {"moments_and_shares": "Hirshfeld's and Voronoi's, in our DFT code", "nearest_atoms_of_the_replaced_atom_Å": {"N": [1.69, 1.72, 1.73, 1.73]}, "by_charge": {"+1": {"nearest_atoms_Å": {"N": [1.9, 1.91, 1.92, 1.92]}, "guest_off_its_site_Å": 0.16, "largest_move_of_a_host_atom_Å": 0.45, "the_cell's_moment_μB": 0, "highest_filled_orbital": {"eV": -0.11, "percent_on_the_guest": 0}, "lowest_empty_orbital": {"eV": 3.55, "percent_on_the_guest": 55}}, "0": {"nearest_atoms_Å": {"N": [1.97, 1.97, 1.99, 1.99]}, "guest_off_its_site_Å": 0.27, "largest_move_of_a_host_atom_Å": 0.76, "the_cell's_moment_μB": 1, "moment_on_the_guest_μB": 0.76, "highest_filled_orbital": {"eV": 2.15, "percent_on_the_guest": 61}, "lowest_empty_orbital": {"eV": 4.39, "percent_on_the_guest": 57}}, "-1": {"nearest_atoms_Å": {"N": [2.04, 2.04, 2.05, 2.12]}, "guest_off_its_site_Å": 0.43, "largest_move_of_a_host_atom_Å": 1.1, "the_cell's_moment_μB": 2, "moment_on_the_guest_μB": 1.53, "highest_filled_orbital": {"eV": 3.17, "percent_on_the_guest": 62}, "lowest_empty_orbital": {"eV": 5.54, "percent_on_the_guest": 42}}, "-2": {"nearest_atoms_Å": {"N": [1.9, 2.06, 2.11, 2.3], "C": [2.14]}, "guest_off_its_site_Å": 0.78, "largest_move_of_a_host_atom_Å": 1.43, "the_cell's_moment_μB": 1, "moment_on_the_guest_μB": 0.8, "highest_filled_orbital": {"eV": 3.08, "percent_on_the_guest": 61}, "lowest_empty_orbital": {"eV": 5.53, "percent_on_the_guest": 45}}}}, "DD-RSH-CAM": {"moments_and_shares": "Hirshfeld's and Voronoi's, in our DFT code", "nearest_atoms_of_the_replaced_atom_Å": {"N": [1.69, 1.72, 1.73, 1.73]}, "by_charge": {"+1": {"nearest_atoms_Å": {"N": [1.89, 1.89, 1.91, 1.91]}, "guest_off_its_site_Å": 0.12, "largest_move_of_a_host_atom_Å": 0.36, "the_cell's_moment_μB": 0, "highest_filled_orbital": {"eV": -0.13, "percent_on_the_guest": 0}, "lowest_empty_orbital": {"eV": 5.21, "percent_on_the_guest": 54}}, "0": {"nearest_atoms_Å": {"N": [1.96, 1.96, 1.97, 1.98]}, "guest_off_its_site_Å": 0.23, "largest_move_of_a_host_atom_Å": 0.71, "the_cell's_moment_μB": 1, "moment_on_the_guest_μB": 0.78, "highest_filled_orbital": {"eV": 1.98, "percent_on_the_guest": 60}, "lowest_empty_orbital": {"eV": 6.1, "percent_on_the_guest": 56}}, "-1": {"nearest_atoms_Å": {"N": [2.04, 2.05, 2.05, 2.1]}, "guest_off_its_site_Å": 0.37, "largest_move_of_a_host_atom_Å": 0.99, "the_cell's_moment_μB": 2, "moment_on_the_guest_μB": 1.57, "highest_filled_orbital": {"eV": 3.03, "percent_on_the_guest": 61}, "lowest_empty_orbital": {"eV": 7.3, "percent_on_the_guest": 39}}, "-2": {"nearest_atoms_Å": {"N": [1.89, 2.07, 2.1, 2.33], "C": [2.16]}, "guest_off_its_site_Å": 0.77, "largest_move_of_a_host_atom_Å": 1.42, "the_cell's_moment_μB": 1, "moment_on_the_guest_μB": 0.86, "highest_filled_orbital": {"eV": 2.94, "percent_on_the_guest": 59}, "lowest_empty_orbital": {"eV": 7.15, "percent_on_the_guest": 45}}, "-3": {"nearest_atoms_Å": {"N": [2.03, 2.03, 2.06, 2.11]}, "guest_off_its_site_Å": 0.33, "largest_move_of_a_host_atom_Å": 1.07, "the_cell's_moment_μB": 2, "moment_on_the_guest_μB": 1.53, "highest_filled_orbital": {"eV": 3.1, "percent_on_the_guest": 60}, "lowest_empty_orbital": {"eV": 7.2, "percent_on_the_guest": 9}}}}}, "structure": {"host": {"relaxed_in": "r²SCAN", "relaxed_by": "our DFT code", "cell": {"a": 5.467, "b": 13.926, "c": 4.85}, "sites": [["Si", "8b", 0.097, 0.2023, 0], ["C", "4a", 0, 0, 0.0491], ["N", "8b", 0.0282, 0.0856, 0.0553], ["N", "8b", 0.1257, 0.228, 0.6543]], "starting_structure": "a calculated one from the Materials Project"}, "defect_in_r²SCAN": {"supercell_vectors_Å": [[10.935, 0.0, 0.0], [5.467, -6.963, -7.274], [5.467, 6.963, -7.274]], "the_16_nearest_atoms_from_the_guest_by_charge_Å": {"+1": [["N", 0.32, 0.41, -1.83], ["N", -0.61, -1.77, 0.42], ["N", 1.72, 0.37, 0.78], ["N", -1.19, 1.28, 0.83], ["Si", -0.93, 1.42, -2.48], ["N", -2.37, 0.95, -1.63], ["C", -0.51, -2.98, 0.34], ["Si", -2.69, 1.48, -0.01], ["Si", 1.83, 0.09, 2.49], ["Si", -0.97, 1.49, 2.53], ["Si", 1.88, 0.04, -2.49], ["N", 0.27, 0.45, 3.16], ["Si", 2.91, 1.38, -0.02], ["N", 2.15, -1.58, -2.1], ["N", 3.06, 1.0, -1.69], ["N", -0.57, 3.0, -2.07]], "0": [["N", 0.42, 0.31, -1.9], ["N", -0.87, -1.75, 0.27], ["N", 1.8, 0.47, 0.7], ["N", -1.12, 1.44, 0.79], ["Si", -0.79, 1.38, -2.49], ["C", -0.57, -2.93, 0.23], ["N", -2.29, 1.0, -1.69], ["Si", -2.6, 1.57, -0.08], ["Si", 1.89, 0.17, 2.38], ["Si", -0.92, 1.58, 2.47], ["N", 0.33, 0.53, 3.08], ["Si", 1.98, 0.07, -2.56], ["Si", 2.97, 1.45, -0.08], ["N", -0.38, 2.97, -2.1], ["N", 2.46, -1.53, -2.3], ["N", 3.13, 1.08, -1.76]], "-1": [["N", -1.13, -1.71, 0.06], ["N", 0.52, 0.6, -1.89], ["N", -1.03, 1.61, 0.79], ["N", 1.92, 0.56, 0.7], ["C", -0.66, -2.81, 0.18], ["N", -2.21, 1.13, -1.68], ["Si", -2.49, 1.7, -0.06], ["Si", -0.72, 1.57, -2.48], ["Si", 1.96, 0.33, 2.36], ["Si", -0.82, 1.73, 2.45], ["N", 0.44, 0.72, 3.11], ["Si", 2.04, 0.29, -2.52], ["Si", 3.04, 1.56, -0.05], ["N", 2.46, -1.34, -2.26], ["N", -3.64, 0.67, 0.72], ["N", 2.25, -1.31, 2.78]], "-2": [["N", -1.13, -1.53, -0.22], ["N", 0.64, 0.84, -1.78], ["N", -0.86, 1.69, 0.95], ["C", -0.08, -2.12, 0.31], ["N", 2.0, 0.77, 0.85], ["N", -2.07, 1.49, -1.54], ["Si", -2.29, 2.0, 0.11], ["Si", -0.56, 1.88, -2.35], ["Si", 2.17, 0.59, -2.4], ["Si", 2.07, 0.59, 2.5], ["Si", -0.65, 2.01, 2.58], ["N", 0.2, -3.39, 0.54], ["N", 0.58, 1.04, 3.31], ["Si", 3.09, 1.82, 0.12], ["N", 2.68, -1.03, -2.27], ["N", -3.54, 1.07, 0.87]]}}}, "notes": {"on all the methods": ["Charges from +1 to −3 were calculated, in a supercell of 84 atoms whose images lie 10.9 Å apart. There, at one mean-value k-point, away from Γ, VASP relaxed 74 defect structures with PBEsol, and then, with r²SCAN, the best at each charge that the defect held. A relaxation stops, often at its first step in the second functional, once it is predicted to gain under 4 meV more in the first or 8 meV in the second (16 after its first step), and that gain is counted. One that runs out of steps may have up to 50 meV left. The size correction (after Kumagai and Oba) uses a static permittivity of 5.0 to 8.9 by axis. Of the structures in PBEsol, 36 began from random distortions, at charges of +1, 0, −1, −2 and −3. Where PBEsol left other forms near the best there, the lowest few were relaxed in r²SCAN too. Last, four in PBEsol began from the best structure of a nearby charge. That stage, with its finds carried to nearby charges, lowered the first supercell's own state by 0.55 eV at −3.", "Only the nearest neighbours are listed, so longer bonds may be left out.", "Every value leaves out spin–orbit coupling, which in r²SCAN hardly changes the host's gap.", "The host was relaxed with its symmetry kept. On a coarser k-mesh that both codes took, VASP's gap with the supercell's PAW files differs from our DFT code's in HSE06 by +0.001 eV (+0.0%), and in DD-RSH-CAM by +0.026 eV (+0.4%).", "DD-RSH-CAM's share of exact exchange comes from the electronic permittivity in r²SCAN, and wasn't made self-consistent. Fitted to the screening in the random-phase approximation on r²SCAN's bands, its inverse range is 1.31 Å⁻¹.", "The search can still miss a lower structure. In 91 settled defects of a random sample, twelve further random starting structures at each charge that they held lowered the least energy at some Fermi level by over 0.1 eV in 11, in r²SCAN's first supercell. The median of those falls was 0.4 eV (17% of the gap), and the largest 1.9 eV. Counting unstable charges too, 27 of 424 states fell by over 0.1 eV. This record's values include no such further random structures.", "To scale any error here, 0.1 eV is 1.7% of this crystal's gap in HSE06. The tests and other runs of ours that the methods' notes cite mostly used earlier builds of the programs."], "on r²SCAN": ["Aligned by the mean electrostatic potential, HSE06's valence-band top lies 0.61 eV below r²SCAN's, and its conduction-band bottom 0.23 eV above r²SCAN's, whose gap is 4.94 eV with the supercell's settings. Unless it is said below, a deep level stays put while those edges move, so its depth changes by that edge's shift.", "With r²SCAN, VASP also relaxed the states that are stable or nearly so in a larger supercell, of 168 atoms whose images lie 13.9 Å apart, and corrected them likewise. That changed their energies by +0.03 eV at +1, +0.01 eV at 0, +0.03 eV at −1, +0.16 eV at −2 and +0.47 eV at −3. The results include those changes, while the structures and the relaxation that follows a capture are the first cell's. Any other charge takes the change of the nearest one that was repeated. Counting from the valence-band top, the first cell alone gave (+1/0) at 2.79 eV; (0/−1) at 4.11 eV; (−1/−2) at 4.81 eV; (−2/−3) at 5.70 eV. A still larger cell might move (−1/−2) by up to as much again, either way.", "At a charge of +1, it has 4 N at 1.90 to 1.94 Å, where Si had 4 N at 1.69 to 1.73 Å. At a charge of 0, with one unpaired electron and 89% of the atoms' spin on one Nb, it has 4 N at 1.98 Å, where Si had 4 N at 1.69 to 1.73 Å, and lies 0.3 Å off the site, and one N atom has moved 0.8 Å away from the defect's site. At a charge of −1, with two unpaired electrons and 91% of the atoms' spin on one Nb, it has 4 N at 2.05 to 2.12 Å, where Si had 4 N at 1.69 to 1.73 Å, and lies 0.4 Å off the site, and one N atom has moved 1.1 Å away from the defect's site. At a charge of −2, with one unpaired electron and 85% of the atoms' spin on one Nb, it has 4 N at 1.91 to 2.31 Å and 1 C at 2.15 Å, where Si had 4 N at 1.69 to 1.73 Å, and lies 0.8 Å off the site, and one N atom has moved 1.4 Å away from the defect's site.", "By these energies the crystal can't form from N₂ at 1000 K and 1 bar (−1.03 eV for N), so, of the growths that its competing phases allow, the one that needs the least of that gas is taken, whether or not it is the best. These energies put the crystal 82 meV per atom above its competing phases of other formulas, so it is taken as level with them, which narrows the chemical potentials' range or fixes them.", "At a charge of +1 the defect can capture an electron from the conduction-band bottom, which frees 3.00 eV. The atoms then move, by 2.8 amu^½ Å in mass-weighted distance, and give 0.75 eV to phonons, so the emission peaks at 2.25 eV. Of that relaxation, 0.24 eV is the correction for the cell's size, mostly for the ions' polarisation beyond it. The motion and its forces are only those within the cell. By the forces that set off that motion, the phonons' mean energy is 112 meV. That makes the band 0.68 eV wide at half its height in the cold, and 0.69 eV at 300 K. The two states' parabolas cross 1.7 eV up, which is the classical barrier to capture without light. Any error in HSE06's gap passes into these energies. Stiff modes rule the phonons' mean energy, and far softer ones the atoms' motion, so that Huang–Rhys factor can't be trusted. This isn't the light of a transition within Nb's own d or f shells, which wasn't calculated. The electron is taken from its band's edge, though by this method it first traps itself in this crystal, by 1.38 eV, which would lower the zero-phonon line by as much. In our tests of an earlier version of this method in GaN, emission peaks were 0.15 to 0.9 eV too low, or 4 to 26% of its gap.", "Where Nb has a partly filled d or f shell, its levels are less sure, since r²SCAN misplaces such a shell.", "With the Fermi level less than 0.56 eV above the valence-band top, or less than 0.13 eV below the conduction-band bottom, its energy is below zero, so it would form until it had pushed the Fermi level back. No growth is in equilibrium with so unstable a crystal. ", "The supercell's shape and volume were held, and the strain around this Nb reaches its images, so the formation energies may be too high or too low.", "The size correction reaches 1.7 eV in the first supercell, so the energy at a charge of −3 is less sure. By this method, the last electron at a charge of −2 is bound hardly more deeply, if at all, than one that traps itself in the perfect crystal, which gains 1.38 eV with its self-interaction avoided. So it may belong or pass to the host, and that charge may not be stable. HSE06 often makes so wide a gap too narrow, by a few tenths of an eV or, in the widest, by over 2 eV, so levels may lie further from one edge or both than is given, and one just inside the true gap may be missed. The edges' error also passes into the formation energies of charged states, and of those with a shallow or localised carrier.", "The search was cut short on the side of more negative charges, so one that isn't counted may be stable near the conduction band.", "The chemical potentials rest on energies at 0 K in r²SCAN, by our DFT code, of the elements, the host and any competing phases, each relaxed within its symmetry and searched for lower magnetic states in small cells. Those phases were picked from lists of known and predicted crystals by earlier calculations and learned potentials' estimates, so one may have been missed. Unmeasured cells that seem to be only the host with a little of the guest weren't counted.", "The formation energy depends only on the difference between the two chemical potentials, and other pairs may give the same.", "The potentials depend on a compound of which our lists have no measured structure. If it isn't really so stable, the defect would usually cost less."], "on HSE06": ["Our DFT code then relaxed the perfect cell and six of the defect's structures in HSE06, on the same lattice. The perfect cell's atoms moved by up to 0.01 Å, which gained 0.07 eV, and the defect's structures were given the same moves beforehand. The valence-band top and the gap of 5.78 eV are HSE06's by our DFT code for the crystal's own cell, whose atoms were relaxed likewise, but on a k-mesh and with its symmetry kept. That widened the gap by 0.01 eV.", "At each structure's end our DFT code searched for a lower electronic state, with the net spin free. The atoms were held in that search, so it can miss a state that is lower only once they have moved. For the states that count it found none more than 0.03 eV lower.", "With r²SCAN, VASP also relaxed the states that are stable or nearly so in a larger supercell, of 168 atoms whose images lie 13.9 Å apart, and corrected them likewise. That changed their energies by +0.03 eV at +1, +0.01 eV at 0, +0.03 eV at −1, +0.16 eV at −2 and +0.47 eV at −3. HSE06 wasn't run in that cell, and its energies at those charges are given the same changes. A still larger cell might move a level by up to as much again, either way. Any other charge takes the change of the nearest one that was repeated.", "As the Fermi level rises through the gap, the defect's charge goes from +1 to 0, then −1, then −2. (+1/0) lies 2.65 eV above the valence-band top and 3.13 eV below the conduction-band bottom. (0/−1) lies 4.04 eV above the valence-band top and 1.74 eV below the conduction-band bottom. (−1/−2) lies 5.10 eV above the valence-band top and 0.69 eV below the conduction-band bottom.", "Counting from the valence-band top, the study from r²SCAN's energies, in HSE06's gap of 5.77 eV on r²SCAN's structure, has (+1/0) at 2.78 eV; (0/−1) at 4.12 eV; (−1/−2) at 4.94 eV.", "At a charge of +1, it has 4 N at 1.90 to 1.92 Å, where Si had 4 N at 1.69 to 1.73 Å. At a charge of 0, with one unpaired electron and 76% of the atoms' spin on one Nb, it has 4 N at 1.98 Å, where Si had 4 N at 1.69 to 1.73 Å, and lies 0.3 Å off the site, and one N atom has moved 0.8 Å away from the defect's site. At a charge of −1, with two unpaired electrons and 76% of the atoms' spin on one Nb, it has 4 N at 2.04 to 2.12 Å, where Si had 4 N at 1.69 to 1.73 Å, and lies 0.4 Å off the site, and one N atom has moved 1.1 Å away from the defect's site. At a charge of −2, with one unpaired electron and 74% of the atoms' spin on one Nb, it has 4 N at 1.90 to 2.30 Å and 1 C at 2.14 Å, where Si had 4 N at 1.69 to 1.73 Å, and lies 0.8 Å off the site, and one N atom has moved 1.4 Å away from the defect's site.", "The defect's own relaxation in HSE06 gained 0.02 eV at +1, 0.03 eV at 0, 0.02 eV at −1, 0.02 eV at −2 and 0.03 eV at −3.", "At a charge of +1 the defect can capture an electron from the conduction-band bottom, which frees 3.13 eV. The atoms then move, by 2.6 amu^½ Å in mass-weighted distance, and give 0.75 eV to phonons, so the emission peaks at 2.38 eV. Of that relaxation, 0.24 eV is the correction for the cell's size, mostly for the ions' polarisation beyond it. The motion and its forces are only those within the cell. By the forces that set off that motion, the phonons' mean energy is 120 meV. That makes the band 0.71 eV wide at half its height in the cold, and 0.71 eV at 300 K. The two states' parabolas cross 1.9 eV up, which is the classical barrier to capture without light. Any error in HSE06's gap passes into these energies. Stiff modes rule the phonons' mean energy, and far softer ones the atoms' motion, so that Huang–Rhys factor can't be trusted. This isn't the light of a transition within Nb's own d or f shells, which wasn't calculated. This hybrid's light, as it's calculated here, wasn't checked against measurement.", "Where Nb has a partly filled d or f shell, its levels are less sure, since its starting structures and spins come from semilocal functionals, and a hybrid too can misplace such a shell.", "In the study in r²SCAN, the last electron at a charge of −2 is bound hardly more deeply, if at all, than one that traps itself in the perfect crystal, which gains 1.38 eV with its self-interaction avoided. So it may belong or pass to the host, and that charge may not be stable. HSE06 often makes so wide a gap too narrow, by a few tenths of an eV or, in the widest, by over 2 eV, so levels may lie further from one edge or both than is given, and one just inside the true gap may be missed.", "The search was cut short on the side of more negative charges, so one that isn't counted may be stable near the conduction band."], "on DD-RSH-CAM": ["Our DFT code then relaxed the perfect cell and six of the defect's structures in DD-RSH-CAM, on the same lattice. The perfect cell's atoms moved by up to 0.05 Å, which gained 0.36 eV, and the defect's structures were given the same moves beforehand. The valence-band top and the gap of 7.46 eV are DD-RSH-CAM's by our DFT code for the crystal's own cell, whose atoms were relaxed likewise, but on a k-mesh and with its symmetry kept. That widened the gap by 0.04 eV. DD-RSH-CAM's share of exact exchange falls from 100% at short range to 30% at long range, which is the inverse of the crystal's electronic permittivity, and is half way between at 0.4 Å.", "At each structure's end our DFT code searched for a lower electronic state, with the net spin free. The atoms were held in that search, so it can miss a state that is lower only once they have moved. For the states that count it found none more than 0.03 eV lower.", "With r²SCAN, VASP also relaxed the states that are stable or nearly so in a larger supercell, of 168 atoms whose images lie 13.9 Å apart, and corrected them likewise. That changed their energies by +0.03 eV at +1, +0.01 eV at 0, +0.03 eV at −1, +0.16 eV at −2 and +0.47 eV at −3. DD-RSH-CAM wasn't run in that cell, and its energies at those charges are given the same changes. A still larger cell might move a level by up to as much again, either way. Any other charge takes the change of the nearest one that was repeated.", "As the Fermi level rises through the gap, the defect's charge goes from +1 to 0, then −1, then −2, then −3. (+1/0) lies 3.40 eV above the valence-band top and 4.06 eV below the conduction-band bottom. (0/−1) lies 4.83 eV above the valence-band top and 2.63 eV below the conduction-band bottom. (−1/−2) lies 6.59 eV above the valence-band top and 0.87 eV below the conduction-band bottom. (−2/−3) lies 6.67 eV above the valence-band top and 0.79 eV below the conduction-band bottom.", "Counting from the valence-band top, the study from r²SCAN's energies, in HSE06's gap of 5.8 eV, has (+1/0) at 2.78 eV; (0/−1) at 4.12 eV; (−1/−2) at 4.94 eV. That puts (+1/0) 3.00 eV, (0/−1) 1.65 eV and (−1/−2) 0.83 eV below HSE06's conduction-band bottom.", "At a charge of +1, it has 4 N at 1.90 Å, where Si had 4 N at 1.69 to 1.73 Å. At a charge of 0, with one unpaired electron and 79% of the atoms' spin on one Nb, it has 4 N at 1.97 Å, where Si had 4 N at 1.69 to 1.73 Å, and one N atom has moved 0.7 Å away from the defect's site. At a charge of −1, with two unpaired electrons and 79% of the atoms' spin on one Nb, it has 4 N at 2.04 to 2.10 Å, where Si had 4 N at 1.69 to 1.73 Å, and lies 0.4 Å off the site, and one N atom has moved 1.0 Å away from the defect's site. At a charge of −2, with one unpaired electron and 77% of the atoms' spin on one Nb, it has 3 N at 1.89 to 2.10 Å and 1 C at 2.16 Å, where Si had 4 N at 1.69 to 1.73 Å (of which 1 N is now 2.33 Å away), and lies 0.8 Å off the site, and one N atom has moved 1.4 Å away from the defect's site. At a charge of −3, with two unpaired electrons and 77% of the atoms' spin on one Nb, it has 4 N at 2.03 to 2.11 Å, where Si had 4 N at 1.69 to 1.73 Å, and lies 0.3 Å off the site, and 2 C atoms have moved 1.0 to 1.1 Å off their sites.", "The defect's own relaxation in DD-RSH-CAM gained 0.10 eV at +1, 0.15 eV at 0, 0.13 eV at −1, 0.13 eV at −2 and 0.19 eV at −3.", "At a charge of +1 the defect can capture an electron from the conduction-band bottom, which frees 4.06 eV. The atoms then move, by 2.3 amu^½ Å in mass-weighted distance, and give 0.85 eV to phonons, so the emission peaks at 3.21 eV. Of that relaxation, 0.24 eV is the correction for the cell's size, mostly for the ions' polarisation beyond it. The motion and its forces are only those within the cell. By the forces that set off that motion, the phonons' mean energy is 128 meV. That makes the band 0.77 eV wide at half its height in the cold, and 0.78 eV at 300 K. The two states' parabolas cross 3.0 eV up, which is the classical barrier to capture without light. Any error in DD-RSH-CAM's gap passes into these energies. Stiff modes rule the phonons' mean energy, and far softer ones the atoms' motion, so that Huang–Rhys factor can't be trusted. This isn't the light of a transition within Nb's own d or f shells, which wasn't calculated. This hybrid's light, as it's calculated here, wasn't checked against measurement.", "Where Nb has a partly filled d or f shell, its levels are less sure, since its starting structures and spins come from semilocal functionals, and a hybrid too can misplace such a shell. The search stops at a charge of −3, though the defect may have room for more electrons. So a level may be missing where the Fermi level is high.", "The charge −2 is stable by only 0.04 eV, which is within this method's error, so it may not be stable at all. In the study in r²SCAN, the last electron at a charge of −2 and −3 is bound hardly more deeply, if at all, than one that traps itself in the perfect crystal, which gains 1.38 eV with its self-interaction avoided. So it may belong or pass to the host, and those charges may not be stable."]}, "run_times": ["HSE06 single point, with a search for lower states, in our DFT code, 2 runs (84 atoms): 262 to 483 s each on 8 vCPUs (AMD EPYC).", "HSE06 relaxation, with a search for lower states, in our DFT code, 7 runs (84 atoms): 236 to 2,042 s each on 8 vCPUs (AMD EPYC, Intel Xeon).", "HSE06 band edges of the host in our DFT code (14 atoms): 15 s on 16 vCPUs (AMD EPYC).", "HSE06 relaxation of the host's own cell in our DFT code (14 atoms): 46 s on 8 vCPUs (Intel Xeon).", "HSE06 band edges of the host in our DFT code (14 atoms): 40 s on 8 vCPUs (AMD EPYC).", "DD-RSH-CAM single point, with a search for lower states, in our DFT code, 2 runs (84 atoms): 283 to 1,703 s each on 8 vCPUs (AMD EPYC, Intel Xeon).", "DD-RSH-CAM relaxation, with a search for lower states, in our DFT code, 7 runs (84 atoms): 471 to 5,473 s each on 8 vCPUs (AMD EPYC, Intel Xeon).", "DD-RSH-CAM band edges of the host in our DFT code (14 atoms): 22 s on 16 vCPUs (AMD EPYC).", "DD-RSH-CAM relaxation of the host's own cell in our DFT code (14 atoms): 86 s on 8 vCPUs (AMD EPYC).", "DD-RSH-CAM band edges of the host in our DFT code (14 atoms): 120 s on 8 vCPUs (Intel Xeon).", "HSE06 single point of a reference in our DFT code, 2 runs (1 to 2 atoms): 13 to 21 s each on 8 vCPUs (AMD EPYC).", "r²SCAN single point, with a search for lower states, in our DFT code, 5 runs (84 atoms): 35 to 99 s each on 8 vCPUs (AMD EPYC, Intel Xeon).", "r²SCAN single point of a reference in our DFT code, 2 runs (1 to 2 atoms): 3 to 9 s each on 8 vCPUs (AMD EPYC, Intel Xeon).", "G₀W₀ of the host in our DFT code (14 atoms): 20 s on 16 vCPUs (Intel Xeon).", "G₀W₀ of a doped supercell in our DFT code (84 atoms): 57 s on 16 vCPUs (AMD EPYC)."]}